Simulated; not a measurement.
{"molecule": "Se(NH2)", "what": "The cross section and rate for the ionisation of amidoselenium by electrons, with its polarisability, in the gas", "formula": "H2NSe", "ligands": {"NH2": "amido"}, "about": "Each species is calculated as one molecule in vacuum, in its lowest form found. Molecules are chosen to fill series, and some have never been made.", "series": ["The ions of M(NH2), in the gas", "The ions of SeX, in the gas"], "method": {"structure": "The lowest form found of the neutral, a doublet, from starts that the learned potential OrbMol-v2 proposed. It was relaxed in ωB97X-D3(BJ), in PySCF.", "cross_section": "The binary-encounter-Bethe (BEB) model of Kim and Rudd (Phys. Rev. A 50, 3954), a formula with no fitted constant, on the binding and kinetic energies of Hartree–Fock orbitals from PySCF 2.15.1. Those are in def2-TZVP. The level with the largest share (83%) of the orbital that ωB97X-D3(BJ)'s ion lacks is moved to ωB97M-V's vertical ionisation energy, as is any that lies above that, and the others keep Hartree–Fock's energies, which are often too deep. The rates depend strongly on those levels, so they're rougher than the peak. It's the total over all the ions that a collision gives, but leaves out excitation followed by autoionisation. Orbitals of like energies are listed together. Atoms beyond Ne have that basis uncontracted, and SBKJC core potentials, after Huo and Kim (Chem. Phys. Lett. 319, 576). Ionisation from those cores is left out.", "on_G₀W₀'s_levels": "The same sum, on ωB97X-D3(BJ)'s orbitals in that basis, with their binding energies from PySCF's G₀W₀ (density-fitted, by analytic continuation), and with no level moved. Each estimates a band of the photoelectron spectrum, without spin–orbit coupling, though beyond about 20 eV a real band often breaks up into satellites. Levels that DFT puts deeper than 40 eV only keep DFT's energies, and are marked so. A level's make-up is Löwdin's, in the free atoms' orbitals. Each spin has levels of its own, which only roughly stand for the ion's multiplets.", "dipole_and_polarisability": "ωB97M-V without its VV10 term, in PySCF, with all electrons in x2c-TZVPPall and diffuse functions. The polarisability is the electronic part alone, from the dipole in small static fields."}, "checks_against_measurements": ["On 13 measured peak cross sections of main-group molecules (etchants, CO2 and halides of Si, Ga, Ge and Sn), BEB on Hartree–Fock's levels is off by a mean of 1.54 Å² (20.6%), and it misses the limits that were set beforehand (20% in values, 50% in their differences, and 85% of those with the right sign). Its mean signed error is -9.8%, and its largest is 3.71 Å². Its differences between related molecules are 38% off, and 10 of the 11 that are clearly not zero have the right sign. On those 13, BEB on G₀W₀'s levels is off by 22.7%, and misses the limits too. On 7 more (alcohols, oxides of nitrogen and C2H2), which are too few to judge, the two are off by 12.5% and 20.6%, or 16.1% and 19.5% with a rough value for SiMe4.", "The rates, and the cross sections away from the peak, aren't checked.", "On 240 measured photoelectron bands up to 20 eV, of 50 small closed-shell molecules with no metal (matched in order), G₀W₀ is off by a mean of 0.24 eV (1.6%) and at most 1.0 eV, which passes the limit of 3% that was set beforehand. On 58 measured first bands of closed shells, many with heavy atoms, G₀W₀ is off by a mean of 0.15 eV (1.3%) and at most 0.5 eV, which passes the limit of 3% that was set beforehand. Radicals' aren't checked.", "On 16 measured polarisabilities (of hydrides, halides, three metallocenes and OsO4), ωB97M-V is off by a mean of 0.31 Å³ (3.6%), which passes the limit of 6% that was set beforehand, as do its trends. It had no case like this one, so this counts as unchecked."], "doubts": ["Some of these results are doubtful; see the notes after them."], "vertical_ionisation_energy_eV": {"ωB97M-V": 8.64, "PBE0-D3(BJ)": 8.68, "r²SCAN-D4": 8.65, "B2GP-PLYP-D3(BJ)": 8.62, "CCSD(T)": 8.54}, "Hartree–Fock_orbitals_[binding_eV,kinetic_eV,electrons]": [[8.9, 16.5, 1], [9.4, 16.7, 1], [9.6, 27.5, 1, "moved to the ionisation energy"], [11.5, 33.7, 1], [14.1, 33.7, 1], [14.6, 29.2, 1], [15.3, 32.0, 1], [19.0, 35.5, 2], [22.6, 21.7, 1], [24.4, 20.8, 1], [31.7, 45.1, 1], [32.5, 45.8, 1], [424.2, 601.9, 2]], "BEB_cross_section_Å²": {"10 eV": 0.343, "12 eV": 1.04, "15 eV": 2.05, "20 eV": 3.57, "30 eV": 5.51, "50 eV": 6.86, "70 eV": 6.97, "100 eV": 6.56, "200 eV": 4.98, "500 eV": 2.83, "1000 eV": 1.69}, "its_peak": {"eV": 63, "Å²": 7.0}, "BEB_rate_coefficient_for_Maxwellian_electrons_m³_per_s": {"kT = 2 eV": {"value": 4.7e-16, "with_the_methods'_highest_and_lowest_ionisation_energies": [4.7e-16, 4.8e-16]}, "kT = 3 eV": {"value": 2.9e-15, "with_the_methods'_highest_and_lowest_ionisation_energies": [2.9e-15, 2.9e-15]}, "kT = 5 eV": {"value": 1.5e-14, "with_the_methods'_highest_and_lowest_ionisation_energies": [1.4e-14, 1.5e-14]}, "kT = 10 eV": {"value": 6e-14, "with_the_methods'_highest_and_lowest_ionisation_energies": [6e-14, 6.1e-14]}}, "on_G₀W₀'s_levels": {"G₀W₀_levels_[binding_eV,kinetic_eV,electrons,make-up]": [[8.7, 28.2, 1, "70% Se 4p, 30% N 2p"], [8.8, 16.7, 1, "97% Se 4p"], [9.1, 16.9, 1, "97% Se 4p"], [11.2, 33.2, 1, "75% N 2p, 24% Se 4p"], [12.6, 33.6, 1, "70% N 2p, 30% Se 4p"], [14.2, 31.1, 1, "36% N 2p, 34% Se 4p"], [14.7, 32.5, 1, "41% N 2p, 32% Se 4p"], [18.0, 36.2, 2, "66% N 2p, 29% H 1s"], [20.7, 22.5, 1, "59% Se 4s, 29% N 2p"], [21.5, 22.1, 1, "63% Se 4s, 25% N 2p"], [28.0, 45.7, 2, "58% N 2s, 22% H 1s"], [393.1, 601.4, 2, "100% N 1s", "DFT's"]], "BEB_cross_section_Å²": {"10 eV": 0.387, "12 eV": 1.12, "15 eV": 2.23, "20 eV": 3.85, "30 eV": 5.94, "50 eV": 7.36, "70 eV": 7.45, "100 eV": 6.99, "200 eV": 5.29, "500 eV": 3.0, "1000 eV": 1.79}, "its_peak": {"eV": 62, "Å²": 7.48}, "BEB_rate_coefficient_for_Maxwellian_electrons_m³_per_s": {"kT = 2 eV": 5.1e-16, "kT = 3 eV": 3.1e-15, "kT = 5 eV": 1.6e-14, "kT = 10 eV": 6.5e-14}, "agreement": "Its first level, at 8.74 eV, is within 1% of ωB97M-V's vertical ionisation energy without its spin–orbit shift. Its peak is 7% above that on Hartree–Fock's levels, and its rate at kT = 3 eV is 8% above theirs."}, "in_ωB97M-V": {"dipole_moment_D": 1.98, "mean_polarisability_Å³": 5.89}, "atoms_in_ωB97X-D3(BJ)_Å": "Se 0.000 0.000 0.000; N -0.612 0.218 -1.652; H -0.280 -0.356 -2.408; H -1.410 0.800 -1.836", "notes_on_the_results": {"doubts": ["In ωB97M-V, Se(NH2)⁺ at the neutral's structure is a mixture of spins (⟨S²⟩ is 0.41, against 0.00 for a pure singlet), and no energy is corrected for that."]}, "run_times": ["ωB97X-D3(BJ) relaxations of a neutral species, with its vibrations, and its single points in four functionals and with spin–orbit coupling, and its ions at that structure, its Hartree–Fock orbitals and its dipole in small fields, in PySCF (4 atoms): 136 s on 4 vCPUs (AMD EPYC).", "ωB97X-D3(BJ) single points of a neutral and its cation, with the neutral's Hartree–Fock orbitals and G0W0 levels, in PySCF (4 atoms): 27 s on 4 vCPUs (AMD EPYC)."]}